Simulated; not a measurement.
{"formula": "TiCoRuZn", "space_group": "F-43m", "property": "Bader charges", "method": {"name": "r²SCAN, with Bader's analysis of the density", "program": "our DFT code", "known_error": "In our tests on over 100 crystals, our DFT code's and VASP's mean charges of an element differed by 0.01 e in the median, and by about 0.3 e at most, in perchlorates, where our DFT code's match a calculation with all the electrons."}, "notes": ["A Bader charge is not an oxidation state: in a salt it's usually smaller, and in an alloy it also counts how the atoms share the space.", "Our own script averages the atoms' charges, and gives any maximum of the density on a bond between two like atoms of a non-metal or metalloid to those atoms.", "Electrons between the atoms, as in an electride, count as an atom's unless the density has a maximum there.", "The remaining notes are on the crystal's structure and ground state.", "r²SCAN puts the magnetic metals Cr, Fe and Co too low in energy beside many of their compounds, so one that has been made can seem unstable, most of all where that element is among its competing phases.", "r²SCAN can give a metal moments that are too large, or that the real one lacks, and can choose the wrong order."], "caution": "The crystal's structure or ground state is in some doubt; see the notes after the results.", "structure": {"cell": {"a": 5.946}, "sites": [["Ti", "4a", 0, 0, 0], ["Co", "4c", 0.25, 0.25, 0.25], ["Ru", "4d", 0.75, 0.75, 0.75], ["Zn", "4b", 0.5, 0.5, 0.5]], "relaxed_in": "r²SCAN", "starting_structure": "a calculated one from the Open Quantum Materials Database"}, "values": {"mean_charges_e": {"Ti": 1.41, "Co": -0.44, "Ru": -1.07, "Zn": 0.1}, "mean_basin_volumes_Å3": {"Ti": 9.2, "Co": 13.5, "Ru": 18.3, "Zn": 11.6}}, "ground_state": {"method": "r²SCAN", "program": "our DFT code", "energy_above_hull_meV_per_atom": 138, "magnetic_order": "antiferromagnetic"}, "notes_on_the_results": {"notes": ["The remaining notes are on the crystal's structure and ground state.", "In its magnetic order, a distortion strains the crystal by up to 0.3%, which is averaged out in the structure that is given."]}, "run_times": {"this_property": ["Our DFT code, r²SCAN single point with Bader charges (8 atoms, 2,048 k-points, spin-polarised): 1.8 min on 16 vCPUs (Intel Xeon)."]}}